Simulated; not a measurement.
{"formula": "ZrNi5", "space_group": "F-43m", "property": "sound speeds, the Debye temperature, and rough estimates of the thermal conductivity", "method": {"name": "Christoffel's equation for sound, starting from the crystal as relaxed in PBE", "program": "dft", "run_in": "PBE", "by_quantity": ["Debye temperature, longitudinal speed of sound, transverse speed of sound: PBE, from the elastic constants"], "in_general": "The elastic constants, from strained cells in the ground state's own method, give the speeds and the Debye temperature. Cahill's model gives the conductivity of a glass, and Slack's formula a rough one for the crystal, with no scattering calculated and the anharmonicity guessed from Poisson's ratio. In our test on 51 measured crystals, with r²SCAN's elastic constants, Slack's was typically off by a factor of 2.6, either way. The ground state's own program gives the stresses. Our own scripts fit the elastic constants to them, and apply the published formulas."}, "values": {"longitudinal_sound_speed_of_a_polycrystal_in_km/s": 5.94, "shear_sound_speed_of_a_polycrystal_in_km/s": 3.2, "Debye_mean_of_the_sound_speeds_in_km/s": 3.57, "highest_sound_speed_in_any_direction_in_km/s": 6.03, "lowest_sound_speed_in_any_direction_in_km/s": 3.02, "acoustic_impedance_of_a_polycrystal_in_MRayl": 50.4, "Debye_temperature_from_the_elastic_constants_in_K": 457, "least_lattice_thermal_conductivity_at_300_K_by_Cahill's_model_in_W/(m_K)": 1.09, "lattice_thermal_conductivity_at_300_K_by_Slack's_formula_in_W/(m_K)": null}, "structure": {"cell": {"a": 6.705}, "sites": [["Zr", "4a", 0, 0, 0], ["Ni", "4c", 0.25, 0.25, 0.25], ["Ni", "16e", 0.624, 0.624, 0.624]], "relaxed_in": "PBE", "starting_structure": "a calculated one from the Materials Project"}, "notes_on_the_results": {"notes": ["Sound, from the elastic constants by the DFT code's PBE: in a polycrystal 5.94 km/s lengthwise and 3.20 in shear, from a bulk modulus of 184 GPa, a shear modulus of 86.8 GPa and a density of 8.48 g/cm³. Its acoustic impedance is 50.4 MRayl.", "The three waves' speeds in km/s are 5.81, 3.33 and 3.33 along a. Over all directions they range from 3.02 to 6.03.", "Debye temperature: 457 K, from a mean speed of 3.57 km/s, which is over the single crystal's directions and weights the slowest waves most.", "Cahill's model gives 1.09 W/(m K) at 300 K for the conductivity that its lattice would have as a glass, which is roughly the least that it could have.", "In PBE it is a metal, whose electrons carry and scatter heat, so Slack's estimate is left out."]}, "run_times": {"this_calculation": ["PBE relaxation in a fixed cell for the elastic constants, 3 runs (6 atoms, 14×14×14 k-mesh, spin-polarised): from 16 s (3 steps) to 4.3 min (4 steps) on 16 vCPUs, summing to 8.8 min."]}}